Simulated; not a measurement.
{"formula": "BaCuCo2Cl8", "space_group": "P-1", "property": "relaxed structure and formation energy", "method": {"name": "r²SCAN+U+rVV10 (U = 2.3 eV on Co)", "program": "dft", "known_error": "On oxides and halides with a U in our tests, it missed measured formation enthalpies by 0.03 eV per atom and volumes by 2% on average. Its competing phases and elements may have used any of our builds. Put on one zero, their energies agreed within 0.13 meV per atom in nine of ten, but about one magnetic run in fifty ended in another state."}, "notes": ["A learned potential took the relaxation's first steps, and DFT finished it. No distortion of lower symmetry was looked for, except any that an order of spins or orbitals brings, so the crystal may be unstable against one.", "The hull is built from a list of measured and predicted phases of these elements, in the same method. Most of those were relaxed by a learned potential and then loosely by DFT, which in a few left the potential's cell as it was.", "The energies of the metals with a U, and of O₂, F₂ and Cl₂, each have a shift that is fitted to measured formation enthalpies.", "A label such as Cl1 counts that element's sites, in the structure's order.", "The formation energy is relative to bcc Ba, fcc Cu, Co's fitted energy and Cl₂'s fitted energy.", "Our list of phases has no other structure of this formula, so none was compared.", "r²SCAN binds monovalent Cu in halides too weakly against divalent Cu and the metal, by 0.3 to 0.5 eV for each Cu atom in our tests against measurement. So it makes the real CuCl, CuBr and CuI unstable, and halides with less Cu too stable.", "r²SCAN+U+rVV10 can choose the wrong magnetic order, or give one to a crystal that really has none."], "caution": "Some of these results are doubtful; see the notes after them.", "values": {"formation_energy_eV_per_atom": -1.381, "energy_above_hull_meV_per_atom": 71, "band_gap_eV": 0.77, "gap_is_direct": false, "least_direct_gap_eV": 0.8, "density_g_per_cm3": 3.56, "volume_Å3_per_atom": 23.43, "magnetic_order": "ferrimagnetic", "kind_of_order_is_decided_in_this_method": false, "net_moment_μB_per_formula_unit": 5.0, "dimensions_of_bonding": 3, "is_polar": false, "nearest_neighbours_Å": {"Co–Cl": 2.24, "Cu–Cl": 2.3, "Ba–Cl": 3.25}, "neighbours": {"Ba": "12 Cl at 3.25 to 3.72 Å [BaCl₁₂ cuboctahedron]", "Cu": "6 Cl (2 at 2.30, 2 at 2.31 and 2 at 2.68 Å) [CuCl₆ octahedron, uneven bonds, angles 85 to 95°]", "Co": "4 Cl at 2.24 to 2.29 Å [CoCl₄, with angles of 101 to 120°]", "Cl1 and Cl2": "1 Co at 2.28 to 2.29 Å, 1 Cu at 2.30 to 2.31 Å (Co–Cl–Cu 118 to 119°) and 1 Ba at 3.42 to 3.55 Å", "Cl3": "1 Co at 2.24 Å, 1 Cu at 2.68 Å (Co–Cl–Cu 124°) and 1 Ba at 3.25 Å", "Cl4": "1 Co at 2.26 Å and 3 Ba (1 at 3.34, 1 at 3.62 and 1 at 3.72 Å)"}, "shortest_distances_of_other_pairs_Å": {"Cu–Co": 3.92}, "lowest_mixture_of_other_formulas": [{"formula": "CoCl2", "space_group": "R-3m", "share_of_atoms": 0.5, "formation_energy_eV_per_atom": -1.06, "structure_is_from": "the Materials Project"}, {"formula": "BaCl2", "space_group": "Pnma", "share_of_atoms": 0.25, "formation_energy_eV_per_atom": -2.955, "structure_is_from": "the Materials Project"}, {"formula": "CuCl2", "space_group": "C2/m", "share_of_atoms": 0.25, "formation_energy_eV_per_atom": -0.73, "structure_is_from": "the Materials Project"}], "energy_above_that_mixture_meV_per_atom": 71}, "structure": {"cell": {"a": 6.028, "b": 6.101, "c": 8.591, "alpha": 92.84, "beta": 92.54, "gamma": 116.69}, "sites": [["Ba", "1a", 0, 0, 0], ["Cu", "1b", 0, 0, 0.5], ["Co", "2i", 0.3437, 0.679, 0.2702], ["Cl", "2i", 0.0179, 0.308, 0.6746], ["Cl", "2i", 0.3, 0.9699, 0.6589], ["Cl", "2i", 0.3242, 0.3131, 0.3168], ["Cl", "2i", 0.3292, 0.6823, 0.0067]], "relaxed_in": "r²SCAN+U+rVV10 (U = 2.3 eV on Co)", "before_relaxation": {"source": "a calculated one from the Alexandria database", "space_group": "P-3", "cell": {"a": 6.32, "c": 8.679}, "sites": [["Ba", "1a", 0, 0, 0], ["Cu", "1b", 0, 0, 0.5], ["Co", "2d", "1/3", "2/3", 0.2628], ["Cl", "2d", "1/3", "2/3", 0.0049], ["Cl", "6g", 0.0072, 0.3106, 0.3228]]}}, "notes_on_the_results": {"notes": ["The crystal's relaxation began in space group P-3 with 12 atoms in the primitive cell, and didn't keep that symmetry.", "Through its 12 Cl, Ba shares faces with 2 Cu, and edges with 6 Ba and 6 Co. Through its 6 Cl, Cu shares faces with 2 Ba, and corners with 6 Co. Through its 4 Cl, Co shares edges with 3 Ba, and corners with 3 Cu.", "The magnetic order is undecided, since the lowest states are too close to rank with confidence.", "The gap depends on the order: in r²SCAN+U+rVV10 and on the same k-points, another state, with opposed spins and no net moment, has a gap that is 0.12 eV wider.", "Occupations of the d shells' natural orbitals, out of 1 for each spin, with U = 2.3 eV on Co: Co, majority 1.00 × 3, 0.99 × 2 and minority 0.99 × 2, 0.13, 0.11, 0.10.", "The electrons with a U may settle in several states, and this is the lowest that a search found in this cell.", "The band gap is indirect, from the zone-boundary point k = (0, 0.5, 0) to a point near k = (−0.29, 0.38, 0.45). Both edges of the gap belong to the majority spin. The least direct gap within one spin lies at the zone-boundary point k = (0, 0.5, 0). Here k is in the reciprocal axes of the conventional cell.", "The crystal has moments on Cu, which has no U, and in our tests on such compounds the gap in r²SCAN+U+rVV10 was typically a third of HSE06's."]}, "run_times": {"relaxation_and_ground_state": ["The learned potential PET-OMat, first guess at the structure, which DFT may not use (12 atoms): 7 s on 4 vCPUs (AMD EPYC).", "r²SCAN+U+rVV10 single point, 5 runs (12 atoms): from 14 s (48 k-points, light settings) to 21 s (36 k-points, spin-polarised) on 4 vCPUs (Intel Xeon), summing to 90 s.", "r²SCAN+U+rVV10 single point, 66 runs (spin-polarised): from 8 s (12 atoms, 81 k-points, light settings) to 2.4 min (24 atoms, 96 k-points) on 16 vCPUs, summing to 30 min.", "r²SCAN+U+rVV10 search for the lowest filling of the orbitals, 4 runs (spin-polarised, light settings): from 2.5 min to 5.5 min (both of those: 24 atoms, 6 k-points) on 4 vCPUs (Intel Xeon), summing to 13 min.", "r²SCAN+U+rVV10 relaxation, 10 runs (spin-polarised): from 20 s (12 atoms, 75 k-points, 2 steps) to 1.7 min (24 atoms, 36 k-points, 5 steps) on 16 vCPUs (Intel Xeon), summing to 9.4 min.", "r²SCAN+U+rVV10 single point (12 atoms, 81 k-points, light settings): 26 s on 4 vCPUs (Intel Xeon).", "r²SCAN+U+rVV10 single point with band energies, 3 runs (12 atoms, 144 k-points, spin-polarised): from 26 s (bands at 15 k-points) to 2.8 min (bands at 293 k-points) on 16 vCPUs (Intel Xeon), summing to 3.7 min.", "Together these used 13 vCPU-hours."]}}